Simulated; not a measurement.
{"formula": "ZrV4Mo5", "space_group": "P4/mmm", "property": "optical response and colour of a metal", "method": {"name": "r²SCAN", "program": "dft", "known_error": "In our tests on 21 metals, its reflectance near 633 nm missed the measured one by 4 percentage points in the median, but by 19 to 28 in copper, TiN and AuAl₂, and in an earlier test by 38 in VN."}, "notes": ["The spectrum is that of independent particles, without local fields or spin–orbit coupling. The free electrons' damping isn't calculated, but taken as 0.1 eV. The transitions between bands are smeared by 0.1 eV, and their lifetimes, which would smooth peaks and dips, are left out.", "A reflectance is a flat surface's at normal incidence, and the colour is that of its mirror reflection in daylight. They and ε are means over polarisations. The film is free-standing and has that mean ε, and the sunlight is AM1.5G. The sphere is far smaller than the wavelength, and a value for a range is a mean over photon energy. The dip is the lowest clear local minimum from 390 to 750 nm, and its place is only rough.", "The lowest plasmon is taken as the first energy at which ε₁ rises through zero with an ε₂ under 2, or under 5 if that zero is sharp. The strongest peak of energy loss can lie far higher. Over 8 eV ε₁ often grazes zero, so the plasmon can be many eV wide, and another zero could have counted. Its energy hasn't been tested against measurement."], "structure": {"cell": {"a": 3.094, "c": 15.793}, "sites": [["Zr", "1a", 0, 0, 0], ["V", "2g", 0, 0, 0.2102], ["V", "2g", 0, 0, 0.4041], ["Mo", "1d", 0.5, 0.5, 0.5], ["Mo", "2h", 0.5, 0.5, 0.1181], ["Mo", "2h", 0.5, 0.5, 0.3082]], "relaxed_in": "r²SCAN", "starting_structure": "a guess, made by putting other elements into a known structure and scaling its cell"}, "values": {"unscreened_plasma_energy_of_free_electrons_eV": 6.19, "least_unscreened_plasma_energy_over_polarisations_eV": 4.54, "polarisation_of_plasmon_and_onset": "across c", "lowest_plasmon_eV": 11.1, "interband_onset_eV": null, "reflectance_percent": {"450 nm": 56, "550 nm": 61, "633 nm": 62, "650 nm": 62}, "permittivity_at_633_nm": {"ε1": -4.4, "ε2": 28}, "dip_in_reflectance": {"wavelength_nm": 420, "reflectance_percent": 55}, "interband_ε2": {"0.5 eV": 135, "0.75 eV": 54, "1 eV": 36, "1.25 eV": 35, "1.5 eV": 33, "2 eV": 27, "3 eV": 22, "5 eV": 14}, "plasmonic_quality_−ε1/ε2_at_633_nm": 0.16, "colour_CIELAB": {"L*": 82, "a*": -1, "b*": 4, "C*": 4}, "sunlight_absorbed_by_an_opaque_piece_percent": 32, "daylight_through_a_10_nm_film_percent": 15, "width_of_hyperbolic_range_eV": 0.0, "absorption_of_a_small_sphere_in_water_um2_per_um3": {"400 to 700 nm": 11, "700 to 1350 nm": 3.6}, "mean_interband_ε2_from_800_to_2500_nm": 49}, "ground_state": {"method": "r²SCAN", "program": "dft", "energy_above_hull_meV_per_atom": 81, "magnetic_order": "none"}, "notes_on_the_results": {"notes": ["The free electrons' plasma energy is 6.19 eV (6.9 across c and 4.5 along c). The plasmon is given for light polarised across c, where the crystal conducts best. That polarisation's ε₁ first rises through zero at 2.90 eV, but with an ε₂ of 21 that is too damped to count as a plasmon. The lowest zero that is sharp, or has little loss, is the plasmon at 11.10 eV.", "For light polarised across c, the ε₂ of the transitions between bands is already over 1 at 0.3 eV, the lowest energy that is looked at, so no onset is given. A clear window, in which it stays under 1 just above the plasmon, is looked for only where the plasmon lies under 5 eV.", "At 633 nm, depending on the polarisation, it reflects 60% across c and 65% along c, a contrast of 4 points by the unrounded values.", "The absorption of a small sphere of it in water has no strong, clear peak between 0.5 and 5 eV, but rises to 29 μm² per μm³ by 5 eV. The sphere's plasmon needs ε₁ near −3.5 and a small ε₂.", "From 3.14 eV to 3.31 eV, ε₁ is negative for one polarisation and positive for another, and that is the widest of several such stretches. But to count as hyperbolic it has to be larger in size than ε₂ in both, and no such range is 0.05 eV wide. Within that stretch it comes nearest at 3.20 eV, where ε is −0.54 + 23i across c and 0.55 + 24i along c."]}, "run_times": {"this_property": ["r²SCAN single point with independent-particle optics (10 atoms, 392 k-points, 167 bands, k·p interpolation between the k-points): 2.4 min on 4 vCPUs (AMD EPYC)."]}}